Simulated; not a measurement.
{"property": "hyperfine couplings of a paramagnetic defect, as ESR and ENDOR would see them", "host": "monoclinic HfO₂", "formula": "HfO2", "defect": "Al on a site of Hf next to a vacancy of O", "symbol": "Al_Hf–v_O", "charge": 0, "spin_S": "1/2", "lies_on": "site 2 of O's 2 kinds (3 Hf at a mean 2.08 Å in the crystal)", "method": "Every coupling is calculated by DFT, and not measured, in the plane-wave PAW program VASP 6.6.1 (a patched build), with the tensors as in Szász, Hornos, Marsman and Gali (Phys. Rev. B 88, 075202). Each is under its method's name: the screened hybrid HSE06; DD-PBE0, an unscreened hybrid with a share of 1/ε∞ = 0.22 of exact exchange (with ε∞ from r²SCAN in our DFT code); the meta-GGA r²SCAN; or the GGA PBEsol. With less exact exchange a trapped carrier tends to spread further. The cell has 144 sites, on r²SCAN's lattice from our DFT code, with the Γ point alone, a cutoff of 400 eV and the PAW files Al_GW, Hf_sv and O. The starting structure and the spin came from an earlier search over sites, shapes and spins, in r²SCAN and HSE06 in our DFT code. HSE06 relaxed it at that spin, aiming at forces under 0.05 eV/Å. Each method was then made self-consistent at that one structure and spin, from HSE06's orbitals. The contact term includes VASP's perturbative term for the core's polarisation at O, which VASP finds with a GGA's potential in every method. It leaves out the frozen core's polarisation at Al and Hf. No quadrupole coupling is given for Hf, as the field gradient there depends too much on the PAW file or on spin–orbit coupling. The calculation is scalar-relativistic, with no spin–orbit coupling, and so has no g shift and no orbital term. It has no vibrations either. Nuclear spins, moments and abundances are from EasySpin's table, after Stone (IAEA INDC(NDS)-0658 and 0650).", "lab_check": "Couplings of a host's own d metal, or of a guest like it, with spin in its d shell are hardly checked, and may be as poor as those of other transition metals. For transition-metal guests' own nuclei, the method missed its check against 28 measured couplings: HSE06's median error in a coupling's size was 39%, with 8 within 30%. DD-PBE0's was 39%, r²SCAN's 51% and PBEsol's 48%. Even the 16 d³ and d⁵ ions of V to Fe, which have little orbital moment, were all too small in size in HSE06, by 30 to 57%. The 5 d⁷ and d⁸ ions of Co, Ni and Cu, whose orbital term is left out, were all too large, by 15 to 216%. For nuclei other than transition-metal guests' own, the method passed its check against 73 measured couplings of 45 centres: HSE06's median error in a coupling's size was 7%, with 65 within 30%. DD-PBE0's was 7%, r²SCAN's 10% and PBEsol's 19%. HSE06's median error in 16 measured quadrupole couplings' sizes was 8%, and 58 of 71 centres had the point group of their source's model. Signs weren't checked, and many of the measured values were read from abstracts or from others' tables. Another 8 measured centres have no finished calculation.", "known_error": "In tests in HSE06 on a few centres, the largest coupling of the atom with the most spin changed by up to 7% in a cell twice as large (5 centres, in SiC, AlN, Si₃N₄ and HfO₂), by up to 3% with a higher cutoff and finer grids (9 centres), and by under 1% when relaxed further (10). In the first two of those tests, weaker couplings changed by up to 11% and 6%. All of those were at the Γ point. For five more centres in smaller cells of InGaZnO₄, In₂O₃ and ZnO, three of them at a mean-value point, the higher cutoff and finer grids changed none by over 4%. In narrower gaps the spin reaches further, and the errors are larger: for Se⁺ in Si, in PBEsol, 512 sites on a mesh changed the nearest Si's coupling by about 20%, and a weaker one by over a factor of two. Each PAW file was tested on a few small radicals or free ions, against all-electron X2C in PySCF in the same functional, with the coupling's operator by our own code. Each isotope below has VASP's error in a for the worst test with s-like spin, and for the worst with pure p or d spin, whose a comes from polarisation alone, where there was such a test. Those errors are percentages of the all-electron HSE06 value, and a positive one lies on the side away from zero. With p or d spin, much of r²SCAN's and PBEsol's difference from HSE06 in a is this error in the core's treatment, so b and the atoms' spins compare the functionals more fairly. The field gradients weren't tested in that way. Quadrupole couplings of B, Zn, Ga, Ge and In may be somewhat off. Searching 61 defects again, with three times the random moves, found a lower state at 7 of their 183 stable charges (4%).", "definitions": "Couplings are for H = S·A·I, with the state's whole spin S, and include the sign of the isotope's magnetic moment. The isotropic part a is the contact term. The axial part b is half of the dipolar principal value of largest size, so an axial tensor has a + 2b along its axis and a − b across it. At g = 2, 28.0 MHz splits a line by 1 mT. Vzz is the electric field gradient's principal value of largest size, and η is |Vxx − Vyy|/|Vzz|. In the methods other than HSE06, b and Vzz are from the principal values whose axes lie nearest to HSE06's. An atom's spin is the net spin, in electrons, of all the space that is nearer to it than to any other atom, so a vacancy's is shared among its neighbours. The parts by angular momentum are those within its PAW sphere, which misses much of a diffuse orbital and can take in some of a neighbour's. Places are in Å from the defect's middle. They and the axes are in the Cartesian frame of the primitive cell below. A small v is a vacancy.", "notes": ["Spin lies in the d shell of Hf. Except in high-spin d⁵ and octahedral d³, the missing orbital term can change its couplings by up to a factor of three, or even their sign.", "The quadrupole coupling of Al may be somewhat too small, through its PAW file."], "structure_in_HSE06": {"in_words": "One Al lies 0.48 Å from a 7-fold site of Hf, with 5 O at 1.84 to 2.05 Å. A 3-fold site of O is empty, 2.46 Å from the Al.", "atoms_as_element_x_y_z_spin": ["Al -0.61 -0.93 0.52 0.07", "O 1.08 -1.67 0.47 0.03", "O -1.62 -2.17 1.45 0.00", "O 0.19 0.07 1.94 0.04", "O -1.24 -1.93 -1.07 0.00", "O -2.07 0.39 1.09 0.01", "Hf 2.40 2.05 -0.25 0.32", "Hf -0.15 1.61 -2.48 0.24", "O -1.67 0.60 -1.55 0.06", "O 1.58 2.66 -2.09 0.05", "O 1.14 3.45 0.50 0.03", "O 1.05 0.09 -3.12 0.03", "O 2.98 0.55 1.14 0.01", "O -1.19 3.15 -1.22 0.02", "O 3.42 0.48 -1.45 0.02"]}, "spin_on_all_atoms_by_element": {"HSE06": {"Al": 0.07, "Hf": 0.58, "O": 0.35}, "DD-PBE0": {"Al": 0.07, "Hf": 0.58, "O": 0.35}, "r²SCAN": {"Al": 0.06, "Hf": 0.59, "O": 0.35}, "PBEsol": {"Al": 0.07, "Hf": 0.57, "O": 0.36}}, "isotopes": {"²⁷Al": {"I": "5/2", "γ/2π_MHz/T": 11.103, "Q_barn": 0.1466, "natural_abundance_percent": 100.0, "tests_on_radicals": {"with s-like spin": {"all_electron_a_in_HSE06_MHz": 640, "VASP's_error_percent": {"HSE06": -1, "r²SCAN": -5, "PBEsol": 0}}, "with pure p spin": {"all_electron_a_in_HSE06_MHz": -118, "VASP's_error_percent": {"HSE06": 4, "r²SCAN": 11, "PBEsol": -4}}, "VASP's_error_in_b_in_HSE06_percent": 0}}, "¹⁷⁷Hf": {"I": "7/2", "γ/2π_MHz/T": 1.728, "Q_barn": 3.37, "natural_abundance_percent": 18.6, "tests_on_radicals": {"with pure d spin": "none", "with s-like spin": {"all_electron_a_in_HSE06_MHz": 511, "VASP's_error_percent": {"HSE06": 10, "r²SCAN": 10, "PBEsol": 12}}, "VASP's_error_in_b_in_HSE06_percent": -7}}, "¹⁷O": {"I": "5/2", "γ/2π_MHz/T": -5.774, "Q_barn": -0.0256, "natural_abundance_percent": 0.038, "tests_on_radicals": {"with s-like spin": {"all_electron_a_in_HSE06_MHz": -275, "VASP's_error_percent": {"HSE06": 3, "r²SCAN": 15, "PBEsol": 6}}, "with pure p spin": {"all_electron_a_in_HSE06_MHz": -58.8, "VASP's_error_percent": {"HSE06": 5, "r²SCAN": 69, "PBEsol": 19}}, "VASP's_error_in_b_in_HSE06_percent": 2}}}, "about_the_shells": "No symmetry was imposed on the runs. The approximate point group has those of the crystal's operations that keep the nearby atoms within 0.07 Å (0.2 Å in a flexible network, if its bonds match), and the main spins and their couplings within 15%, in HSE06 or on a mesh if one was run. Spins and tensors are averaged over it, since the supercell and its k-point often have less symmetry than the defect. Where they split like nuclei by more than that, the group found is too low. A shell is the nuclei of one element that lie about as far from the defect's middle and whose principal values match within about 5% of the largest, by symmetry or by chance. Its values are their mean, and its place, neighbours and axis are those of one of them. Only the defect's own atoms, those with the most spin and the most strongly coupled are given, and none that lies nearly as close to the defect's image in the next cell. The values are for one frozen structure, whose spin can be gathered on fewer atoms than ESR finds. A real centre that hops or tunnels between like distortions shows their average, and one on another of the host's sites may differ.", "approximate_point_group": "C1", "shells": [{"nucleus": "²⁷Al", "count": 1, "role": "the defect's own", "place_Å": "-0.61 -0.93 0.52", "from_the_nearest_atom_with_the_most_spin_Å": 4.31, "neighbours": "5 O at 1.84 to 2.05 Å", "spin_on_each_atom": {"HSE06": 0.066, "DD-PBE0": 0.067, "r²SCAN": 0.064, "PBEsol": 0.071}, "spin_in_its_sphere_in_HSE06": {"s": 0.004, "p": 0.005, "d": 0.002}, "isotropic_a_MHz": {"HSE06": 36.0, "DD-PBE0": 37.1, "r²SCAN": 38.7, "PBEsol": 55.0}, "axial_b_MHz": {"HSE06": 2.59, "DD-PBE0": 2.63, "r²SCAN": 2.49, "PBEsol": 3.04}, "principal_values_in_HSE06_MHz": [41.2, 33.5, 33.4], "axis_of_b_in_HSE06": "0.33 0.74 -0.58", "quadrupole_coupling_eQVzz/h_MHz": {"HSE06": 8.86, "DD-PBE0": 8.81, "r²SCAN": 8.39, "PBEsol": 8.39}, "η_in_HSE06": 0.16}, {"nucleus": "¹⁷⁷Hf", "count": 1, "role": "the one with the most spin in HSE06", "place_Å": "2.40 2.05 -0.25", "neighbours": "6 O at 2.03 to 2.22 Å", "spin_on_each_atom": {"HSE06": 0.323, "DD-PBE0": 0.32, "r²SCAN": 0.322, "PBEsol": 0.299}, "spin_in_its_sphere_in_HSE06": {"s": 0.006, "p": 0.009, "d": 0.139}, "isotropic_a_MHz": {"HSE06": 208, "DD-PBE0": 208, "r²SCAN": 212, "PBEsol": 208}, "axial_b_MHz": {"HSE06": 13.9, "DD-PBE0": 14.1, "r²SCAN": 13.1, "PBEsol": 13.7}, "principal_values_in_HSE06_MHz": [235, 197, 190], "axis_of_b_in_HSE06": "0.78 0.62 0.03"}, {"nucleus": "¹⁷⁷Hf", "count": 1, "place_Å": "-0.15 1.61 -2.48", "from_the_nearest_atom_with_the_most_spin_Å": 3.41, "neighbours": "6 O at 2.03 to 2.25 Å", "spin_on_each_atom": {"HSE06": 0.236, "DD-PBE0": 0.234, "r²SCAN": 0.234, "PBEsol": 0.226}, "spin_in_its_sphere_in_HSE06": {"s": 0.004, "p": 0.006, "d": 0.105}, "isotropic_a_MHz": {"HSE06": 117, "DD-PBE0": 117, "r²SCAN": 118, "PBEsol": 122}, "axial_b_MHz": {"HSE06": 9.86, "DD-PBE0": 9.97, "r²SCAN": 9.27, "PBEsol": 9.8}, "principal_values_in_HSE06_MHz": [137, 110, 104], "axis_of_b_in_HSE06": "0.29 -0.39 0.87"}, {"nucleus": "¹⁷⁷Hf", "count": 1, "place_Å": "2.76 4.17 -2.86", "from_the_nearest_atom_with_the_most_spin_Å": 3.38, "neighbours": "7 O at 2.05 to 2.25 Å", "spin_on_each_atom": {"HSE06": 0.007, "DD-PBE0": 0.007, "r²SCAN": 0.007, "PBEsol": 0.008}, "spin_in_its_sphere_in_HSE06": {"s": 0.001, "d": 0.006}, "isotropic_a_MHz": {"HSE06": 20.6, "DD-PBE0": 20.9, "r²SCAN": 20.4, "PBEsol": 22.6}, "axial_b_MHz": {"HSE06": 0.44, "DD-PBE0": 0.44, "r²SCAN": 0.42, "PBEsol": 0.42}, "principal_values_in_HSE06_MHz": [21.5, 20.6, 19.8]}, {"nucleus": "¹⁷O", "count": 1, "place_Å": "-1.67 0.60 -1.55", "from_the_nearest_atom_with_the_most_spin_Å": 4.51, "neighbours": "3 Hf at 2.05 to 2.13 Å", "spin_on_each_atom": {"HSE06": 0.055, "DD-PBE0": 0.055, "r²SCAN": 0.055, "PBEsol": 0.056}, "spin_in_its_sphere_in_HSE06": {"s": 0.001, "p": 0.017}, "isotropic_a_MHz": {"HSE06": -12.4, "DD-PBE0": -12.4, "r²SCAN": -15.2, "PBEsol": -11.8}, "core's_part_of_a_in_HSE06_MHz": 2.91, "axial_b_MHz": {"HSE06": -4.12, "DD-PBE0": -4.17, "r²SCAN": -4.45, "PBEsol": -3.97}, "principal_values_in_HSE06_MHz": [-20.6, -8.4, -8.07], "axis_of_b_in_HSE06": "0.53 -0.11 0.84", "quadrupole_coupling_eQVzz/h_MHz": {"HSE06": 1.94, "DD-PBE0": 1.91, "r²SCAN": 1.86, "PBEsol": 1.72}, "η_in_HSE06": 0.2}, {"nucleus": "¹⁷O", "count": 1, "place_Å": "0.19 0.07 1.94", "from_the_nearest_atom_with_the_most_spin_Å": 3.69, "neighbours": "1 Al at 1.91 Å and 2 Hf at 2.03 to 2.05 Å", "spin_on_each_atom": {"HSE06": 0.04, "DD-PBE0": 0.041, "r²SCAN": 0.04, "PBEsol": 0.04}, "spin_in_its_sphere_in_HSE06": {"s": 0.002, "p": 0.012}, "isotropic_a_MHz": {"HSE06": -15.3, "DD-PBE0": -15.4, "r²SCAN": -16.9, "PBEsol": -15.9}, "core's_part_of_a_in_HSE06_MHz": 1.8, "axial_b_MHz": {"HSE06": -2.64, "DD-PBE0": -2.66, "r²SCAN": -3.0, "PBEsol": -2.48}, "principal_values_in_HSE06_MHz": [-20.6, -12.7, -12.6], "axis_of_b_in_HSE06": "-0.20 -0.43 0.88", "quadrupole_coupling_eQVzz/h_MHz": {"HSE06": 0.66, "DD-PBE0": 0.64, "r²SCAN": 0.62, "PBEsol": 0.57}, "η_in_HSE06": 0.89}, {"nucleus": "¹⁷O", "count": 1, "place_Å": "1.08 -1.67 0.47", "from_the_nearest_atom_with_the_most_spin_Å": 4.02, "neighbours": "1 Al at 1.84 Å and 2 Hf at 2.04 to 2.14 Å", "spin_on_each_atom": {"HSE06": 0.026, "DD-PBE0": 0.026, "r²SCAN": 0.026, "PBEsol": 0.026}, "spin_in_its_sphere_in_HSE06": {"s": 0.001, "p": 0.006}, "isotropic_a_MHz": {"HSE06": -11.3, "DD-PBE0": -11.4, "r²SCAN": -12.3, "PBEsol": -12.5}, "core's_part_of_a_in_HSE06_MHz": 0.88, "axial_b_MHz": {"HSE06": -1.45, "DD-PBE0": -1.46, "r²SCAN": -1.69, "PBEsol": -1.25}, "principal_values_in_HSE06_MHz": [-14.2, -9.85, -9.8], "axis_of_b_in_HSE06": "-0.14 0.86 -0.49", "quadrupole_coupling_eQVzz/h_MHz": {"HSE06": -1.48, "DD-PBE0": -1.45, "r²SCAN": -1.3, "PBEsol": -1.24}, "η_in_HSE06": 0.36}, {"nucleus": "¹⁷O", "count": 1, "place_Å": "1.58 2.66 -2.09", "from_the_nearest_atom_with_the_most_spin_Å": 2.1, "neighbours": "3 Hf at 2.06 to 2.10 Å", "spin_on_each_atom": {"HSE06": 0.054, "DD-PBE0": 0.053, "r²SCAN": 0.053, "PBEsol": 0.051}, "spin_in_its_sphere_in_HSE06": {"s": 0.001, "p": 0.008}, "isotropic_a_MHz": {"HSE06": -7.14, "DD-PBE0": -7.2, "r²SCAN": -10.4, "PBEsol": -6.24}, "core's_part_of_a_in_HSE06_MHz": 1.33, "axial_b_MHz": {"HSE06": -3.32, "DD-PBE0": -3.33, "r²SCAN": -3.54, "PBEsol": -2.89}, "principal_values_in_HSE06_MHz": [-13.8, -4.1, -3.54], "axis_of_b_in_HSE06": "0.45 0.70 -0.55", "quadrupole_coupling_eQVzz/h_MHz": {"HSE06": -1.28, "DD-PBE0": -1.26, "r²SCAN": -1.19, "PBEsol": -1.16}, "η_in_HSE06": 0.8}], "agreement_between_methods": {"about": "Each is against HSE06. The overlap is 1 − Σ|s − s′|/Σ(|s| + |s′|) over all atoms, and is 1 where their spins are the same. The counts and the mean are over the shells above that have a principal value of 5 MHz or more in HSE06, and the mean is of the changes' sizes, in the principal value whose axis lies nearest to that of HSE06's largest. DD-PBE0 has nearly HSE06's share of exact exchange in this host, so their agreement is little test.", "DD-PBE0": {"overlap_of_the_atoms'_spins": 1.0, "shells_with_the_same_sign_of_a": "8 of 8", "same_strongest_shell": true, "mean_change_in_the_largest_principal_value_percent": 1}, "r²SCAN": {"overlap_of_the_atoms'_spins": 0.99, "shells_with_the_same_sign_of_a": "8 of 8", "same_strongest_shell": true, "mean_change_in_the_largest_principal_value_percent": 9}, "PBEsol": {"overlap_of_the_atoms'_spins": 0.96, "shells_with_the_same_sign_of_a": "8 of 8", "same_strongest_shell": true, "mean_change_in_the_largest_principal_value_percent": 11}}, "host_crystal": {"space_group": "P2_1/c", "primitive_cell_Å": ["5.1136 0.0000 -0.0068", "0.0000 5.1816 0.0000", "-0.8647 0.0000 5.2237"], "supercell_matrix": [[-1, 2, -1], [1, 2, 1], [2, -1, -1]], "nearest_image_Å": 12.4}, "run_times": ["a rough start in PBEsol or PBEsol+U, an HSE06 relaxation, and the couplings in HSE06 and then in the three other methods, in VASP (143 atoms): 5,917 s on 16 vCPUs (Intel Xeon)."]}